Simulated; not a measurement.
{"material": "Mg on c-BN(001)", "family": "contacts to nitride semiconductors", "design": {"semiconductor": "c-BN", "face": "(001)", "contact": "Mg"}, "name": "Mg on c-BN(001)", "semiconductor": "c-BN", "semiconductor_face": "(001)", "contact": "Mg", "contact_structure": "hcp", "contact_space_group": "P6_3/mmc", "spin": "none, so any magnetic order is left out", "terminating_element": null, "segregated_element": null, "method": "Periodic cells of alternating semiconductor and contact, each with two interfaces and its own orientation of the contact, which takes the strain. The learned potential PET-MAD chose each cell's endings and arrangement. Our DFT code then relaxed all but the semiconductor's middle in r²SCAN (PAW, 480 eV). A barrier joins r²SCAN's Fermi level to the bulk's HSE06 band edges through the electrostatic potential in that middle, with spin–orbit coupling in the valence edge. It and the interface energy are means of the cell's two interfaces. The interface energy is against the bulk semiconductor and the strained contact, whose strain energy is the learned potential's, at the chemical potentials given, which are in the middle of any range that is left free, and against the pure element for any added atoms. That with no reservoir has each cell at the potentials that favour it least, of those that the two crystals allow. A relaxation has settled once its forces are under 0.12 eV/Å and the next step promises under 0.03 eV, or once they are under 0.35 eV/Å and two steps have gained under 0.03 eV.", "check_against_measurements": {"summary": "This method failed its comparison with measurements on such contacts. Against published electron barriers of 13 contacts on GaN and AlN, it was 1.16 eV off (root mean square), though studies of n-type and p-type layers differ by more than that among themselves. Within one study, the difference between two contacts was 1.00 eV off, which is worse than the 0.42 eV of predicting none. AlGaN₂, BN, most compounds and interface energies are unchecked. That comparison came before the search was made to favour stoichiometric faces, and a rerun of most of its cases was still worse than predicting none. The calculated gaps of GaN and AlN are 3.15 and 5.61 eV, against a measured 3.43 (Liu et al., MRS Proceedings) and 6.02 (Physical Review B 82, 075208, 2010). So these values are this method's, and aren't known to be a real contact's.", "properties": {}}, "notes": ["with one cell, the barrier is that of the arrangement found, and another search could give a different one", "every interface is clean and at 0 K; the search lets the outer 3 to 4 Å of each crystal mix, which for a reactive metal can take up most or all of the contact, as that may be only 11 Å thick", "the search is short and can miss the lowest arrangement, and the barriers have no image lowering or band bending", "the k-mesh is shifted to leave out the zone's centre, so states at a band's very edge aren't sampled; a negative barrier means that the Fermi level lies in the band, and its size is rough", "VASP supplied the band edges' small steps from the k-mesh to the true extrema, and the spin–orbit shift", "in choosing the cells, any more or less N than a stoichiometric face has was priced at whichever end of the semiconductor's range of chemical potentials favours it least"], "electron_barrier_eV": 3.12, "hole_barrier_eV": 2.67, "hse06_band_gap_eV": 5.78, "interface_energy_J_per_m2": 2.84, "interface_energy_with_no_reservoir_J_per_m2": 3.54, "values_are": "means over the cells", "cells_without_a_result": 0, "barrier_standard_error_eV": 0.36, "barrier_standard_error_is": "from the difference between a cell's two interfaces", "chemical_potentials_against_the_elements_eV": {"B": -1.32, "N": -1.32, "Mg": 0.0}, "cells": [{"contact_face": "(10-10)", "contact_strains_percent": [-1.3, -5.9], "area_angstrom2": 45.7, "formula": "B62Mg29N65", "electron_barrier_eV": 3.12, "hole_barrier_eV": 2.67, "interface_energy_J_per_m2": 2.84, "rough_electron_barriers_at_the_semiconductors_upper_and_lower_faces_from_the_field_in_its_middle_eV": [3.48, 2.75], "k_mesh": [6, 4, 1], "largest_force_eV_per_angstrom": 0.26, "relaxation_settled": true, "thickest_mixed_layer_angstrom": 0.5, "contact_atoms": 29, "contact_atoms_over_3.6_angstrom_from_the_semiconductors": 18, "structure_from_the_learned_potential": {"lattice_angstrom": [[2.555, 5.11, 0.0], [-7.665, 2.555, 0.0], [-0.319, -1.531, 30.035]], "species": ["Mg", "Mg", "Mg", "Mg", "Mg", "Mg", "Mg", "Mg", "N", "N", "N", "N", "B", "B", "B", "B", "B", "B", "B", "N", "N", "N", "N", "N", "N", "N", "B", "B", "B", "B", "B", "B", "B", "N", "N", "N", "N", "N", "N", "N", "B", "B", "B", "B", "B", "B", "B", "N", "N", "N", "N", "N", "N", "N", "B", "B", "B", "B", "B", "B", "B", "N", "N", "N", "N", "N", "N", "N", "B", "B", "B", "B", "B", "B", "B", "N", "N", "N", "N", "N", "N", "N", "B", "B", "B", "B", "B", "B", "B", "N", "N", "N", "N", "N", "N", "N", "B", "B", "B", "B", "B", "B", "B", "N", "N", "N", "N", "N", "N", "N", "B", "B", "B", "B", "B", "B", "B", "N", "N", "N", "N", "N", "N", "N", "B", "B", "B", "B", "B", "B", "Mg", "N", "N", "N", "N", "N", "Mg", "Mg", "Mg", "Mg", "Mg", "Mg", "Mg", "Mg", "Mg", "Mg", "Mg", "Mg", "Mg", "Mg", "Mg", "Mg", "Mg", "Mg", "Mg", "Mg"], "cartesian_positions_angstrom": [[-0.28, 2.417, -11.953], [-6.278, 2.443, -11.766], [-2.002, 4.912, -11.706], [-2.562, 2.157, -9.784], [-4.869, 4.294, -9.566], [0.046, 3.949, -9.302], [-2.74, 6.42, -9.324], [-0.015, 0.978, -9.187], [-3.928, 2.469, -8.224], [-6.396, 5.064, -8.196], [-1.27, 2.554, -8.192], [-3.806, 5.245, -8.117], [-2.535, 2.56, -7.35], [-5.151, 5.154, -7.327], [0.001, 2.546, -7.317], [-4.826, 2.553, -7.106], [-2.852, 5.125, -7.084], [0.422, 5.12, -6.969], [2.143, 5.106, -6.961], [-2.556, 3.848, -6.361], [-5.116, 3.818, -6.349], [-2.562, 1.292, -6.328], [-0.009, 3.833, -6.319], [-2.552, 6.392, -6.314], [0.009, 1.282, -6.308], [-5.124, 6.385, -6.301], [-1.281, 3.846, -5.429], [-6.385, 3.823, -5.415], [-3.836, 3.83, -5.39], [-1.252, 6.376, -5.388], [-3.865, 6.402, -5.383], [-1.277, 1.303, -5.373], [1.266, 3.805, -5.365], [-3.842, 5.11, -4.524], [-1.278, 5.105, -4.525], [-3.822, 2.557, -4.518], [-1.279, 2.574, -4.52], [-6.388, 2.554, -4.516], [-6.392, 5.095, -4.508], [1.269, 5.108, -4.506], [2.55, 5.11, -3.601], [-0.002, 2.56, -3.603], [-5.107, 2.559, -3.6], [-5.118, 5.105, -3.602], [-0.003, 5.108, -3.597], [-2.548, 2.556, -3.601], [-2.557, 5.109, -3.607], [0.0, 1.278, -2.71], [0.0, 3.832, -2.71], [-5.11, 3.832, -2.71], [-5.11, 6.387, -2.71], [-2.555, 1.278, -2.71], [-2.555, 3.832, -2.71], [-2.555, 6.387, -2.71], [-3.832, 6.387, -1.807], [-6.387, 3.832, -1.807], [-1.278, 6.387, -1.807], [-3.832, 3.832, -1.807], [1.278, 3.832, -1.807], [-1.278, 1.278, -1.807], [-1.278, 3.832, -1.807], [-6.387, 2.555, -0.903], [-6.387, 5.11, -0.903], [-3.832, 2.555, -0.903], [-3.832, 5.11, -0.903], [1.278, 5.11, -0.903], [-1.278, 2.555, -0.903], [-1.278, 5.11, -0.903], [-2.555, 5.11, 0.0], [-5.11, 2.555, 0.0], [0.0, 5.11, 0.0], [-2.555, 2.555, 0.0], [-5.11, 5.11, 0.0], [0.0, 0.0, 0.0], [0.0, 2.555, 0.0], [-2.555, 6.387, 0.903], [-5.11, 3.832, 0.903], [-2.555, 1.278, 0.903], [-2.555, 3.832, 0.903], [-5.11, 6.387, 0.903], [0.0, 1.278, 0.903], [0.0, 3.832, 0.903], [-1.278, 3.832, 1.807], [-1.278, 6.387, 1.807], [1.278, 3.832, 1.807], [-1.278, 1.278, 1.807], [-3.832, 3.832, 1.807], [-3.832, 6.387, 1.807], [-6.387, 3.832, 1.807], [-1.278, 5.11, 2.71], [-3.832, 2.555, 2.71], [1.278, 5.11, 2.71], [-1.278, 2.555, 2.71], [-3.832, 5.11, 2.71], [-6.387, 2.555, 2.71], [-6.387, 5.11, 2.71], [0.002, 2.553, 3.615], [0.003, 5.104, 3.601], [-5.111, 5.109, 3.615], [-0.003, -0.005, 3.613], [-2.555, 2.555, 3.597], [-2.555, 5.122, 3.603], [-5.107, 2.564, 3.611], [-2.558, 3.833, 4.486], [-2.562, 6.41, 4.507], [0.006, 1.266, 4.516], [0.002, 3.835, 4.509], [-2.547, 1.27, 4.501], [-5.125, 6.38, 4.52], [-5.117, 3.838, 4.525], [-1.271, 3.863, 5.366], [-3.851, 6.413, 5.397], [-3.828, 3.852, 5.388], [-3.808, 1.281, 5.395], [-1.287, 1.214, 5.406], [-6.387, 3.803, 5.411], [1.251, 3.853, 5.45], [-1.331, 5.094, 6.236], [-3.845, 5.13, 6.312], [1.317, 5.103, 6.322], [-3.785, 2.582, 6.32], [-1.278, 2.562, 6.315], [1.233, 2.529, 6.351], [-6.375, 2.55, 6.35], [-2.516, 5.374, 6.993], [-0.056, 2.234, 7.097], [-2.514, 2.801, 7.146], [-5.084, 2.593, 7.265], [2.505, 5.051, 7.268], [-5.111, 5.094, 7.29], [-0.124, 5.098, 7.94], [-2.367, 6.336, 8.054], [-5.045, 3.841, 8.128], [-5.218, 6.355, 8.176], [-0.174, 1.333, 8.225], [-2.405, 3.389, 8.415], [-3.405, 5.05, 9.22], [-6.261, 4.912, 9.283], [-4.149, 2.491, 9.357], [-5.053, 7.558, 9.788], [-1.324, 2.462, 9.782], [-0.973, 5.938, 11.646], [0.637, 3.502, 11.836], [-5.356, 3.482, 11.868], [-0.644, 0.95, 12.681], [-2.381, 3.478, 12.61], [-4.033, 6.024, 12.498], [-0.201, 4.75, 14.526], [-4.463, 2.146, 14.476], [-6.175, 4.735, 14.554], [-1.482, 2.222, 15.5], [-3.198, 4.719, 15.454], [-4.891, 7.26, 15.459], [-1.103, 5.998, 17.296], [-5.3, 3.467, 17.292], [0.647, 3.468, 17.59]]}, "structure_relaxed_in_r2scan": {"lattice_angstrom": [[2.555, 5.11, 0.0], [-7.665, 2.555, 0.0], [-0.24, -1.536, 30.33]], "species": ["Mg", "Mg", "Mg", "Mg", "Mg", "Mg", "Mg", "Mg", "N", "N", "N", "N", "B", "B", "B", "B", "B", "B", "B", "N", "N", "N", "N", "N", "N", "N", "B", "B", "B", "B", "B", "B", "B", "N", "N", "N", "N", "N", "N", "N", "B", "B", "B", "B", "B", "B", "B", "N", "N", "N", "N", "N", "N", "N", "B", "B", "B", "B", "B", "B", "B", "N", "N", "N", "N", "N", "N", "N", "B", "B", "B", "B", "B", "B", "B", "N", "N", "N", "N", "N", "N", "N", "B", "B", "B", "B", "B", "B", "B", "N", "N", "N", "N", "N", "N", "N", "B", "B", "B", "B", "B", "B", "B", "N", "N", "N", "N", "N", "N", "N", "B", "B", "B", "B", "B", "B", "B", "N", "N", "N", "N", "N", "N", "N", "B", "B", "B", "B", "B", "B", "Mg", "N", "N", "N", "N", "N", "Mg", "Mg", "Mg", "Mg", "Mg", "Mg", "Mg", "Mg", "Mg", "Mg", "Mg", "Mg", "Mg", "Mg", "Mg", "Mg", "Mg", "Mg", "Mg", "Mg"], "cartesian_positions_angstrom": [[-0.341, 2.438, -11.993], [-6.337, 2.473, -11.799], [-2.009, 4.949, -11.747], [-2.583, 2.083, -9.75], [-4.871, 4.243, -9.519], [0.056, 3.966, -9.255], [-2.828, 6.46, -9.318], [-0.02, 0.991, -9.138], [-3.949, 2.464, -8.223], [-6.395, 5.068, -8.201], [-1.268, 2.572, -8.199], [-3.803, 5.223, -8.115], [-2.526, 2.558, -7.343], [-5.15, 5.157, -7.321], [0.002, 2.545, -7.299], [-4.862, 2.545, -7.122], [-2.848, 5.117, -7.092], [0.447, 5.124, -7.042], [2.137, 5.094, -6.998], [-2.561, 3.846, -6.361], [-5.117, 3.807, -6.348], [-2.544, 1.307, -6.339], [0.006, 3.821, -6.329], [-2.553, 6.388, -6.317], [-0.008, 1.287, -6.305], [-5.131, 6.37, -6.296], [-1.272, 3.846, -5.454], [-6.397, 3.821, -5.439], [-3.842, 3.832, -5.409], [-1.248, 6.371, -5.423], [-3.865, 6.403, -5.404], [-1.279, 1.312, -5.399], [1.266, 3.8, -5.392], [-3.837, 5.11, -4.517], [-1.27, 5.108, -4.528], [-3.826, 2.552, -4.526], [-1.28, 2.574, -4.513], [-6.392, 2.557, -4.517], [-6.394, 5.094, -4.501], [1.273, 5.11, -4.5], [2.549, 5.112, -3.607], [-0.006, 2.555, -3.606], [-5.112, 2.552, -3.616], [-5.116, 5.105, -3.608], [0.003, 5.11, -3.608], [-2.554, 2.561, -3.612], [-2.55, 5.111, -3.618], [0.0, 1.278, -2.71], [0.0, 3.832, -2.71], [-5.11, 3.832, -2.71], [-5.11, 6.387, -2.71], [-2.555, 1.278, -2.71], [-2.555, 3.832, -2.71], [-2.555, 6.387, -2.71], [-3.832, 6.387, -1.807], [-6.387, 3.832, -1.807], [-1.278, 6.387, -1.807], [-3.832, 3.832, -1.807], [1.278, 3.832, -1.807], [-1.278, 1.278, -1.807], [-1.278, 3.832, -1.807], [-6.387, 2.555, -0.903], [-6.387, 5.11, -0.903], [-3.832, 2.555, -0.903], [-3.832, 5.11, -0.903], [1.278, 5.11, -0.903], [-1.278, 2.555, -0.903], [-1.278, 5.11, -0.903], [-2.555, 5.11, 0.0], [-5.11, 2.555, 0.0], [0.0, 5.11, 0.0], [-2.555, 2.555, 0.0], [-5.11, 5.11, 0.0], [0.0, 0.0, 0.0], [0.0, 2.555, 0.0], [-2.555, 6.387, 0.903], [-5.11, 3.832, 0.903], [-2.555, 1.278, 0.903], [-2.555, 3.832, 0.903], [-5.11, 6.387, 0.903], [0.0, 1.278, 0.903], [0.0, 3.832, 0.903], [-1.278, 3.832, 1.807], [-1.278, 6.387, 1.807], [1.278, 3.832, 1.807], [-1.278, 1.278, 1.807], [-3.832, 3.832, 1.807], [-3.832, 6.387, 1.807], [-6.387, 3.832, 1.807], [-1.278, 5.11, 2.71], [-3.832, 2.555, 2.71], [1.278, 5.11, 2.71], [-1.278, 2.555, 2.71], [-3.832, 5.11, 2.71], [-6.387, 2.555, 2.71], [-6.387, 5.11, 2.71], [0.004, 2.552, 3.617], [0.003, 5.106, 3.61], [-5.113, 5.115, 3.621], [-0.002, -0.006, 3.618], [-2.554, 2.557, 3.608], [-2.556, 5.118, 3.609], [-5.112, 2.555, 3.614], [-2.561, 3.834, 4.495], [-2.552, 6.408, 4.514], [0.003, 1.27, 4.516], [0.005, 3.832, 4.513], [-2.542, 1.272, 4.507], [-5.117, 6.38, 4.527], [-5.112, 3.835, 4.529], [-1.273, 3.868, 5.376], [-3.842, 6.416, 5.428], [-3.826, 3.858, 5.413], [-3.8, 1.282, 5.411], [-1.284, 1.213, 5.42], [-6.391, 3.798, 5.436], [1.256, 3.847, 5.467], [-1.336, 5.097, 6.24], [-3.844, 5.134, 6.33], [1.323, 5.099, 6.333], [-3.782, 2.586, 6.328], [-1.279, 2.564, 6.317], [1.229, 2.528, 6.363], [-6.375, 2.548, 6.375], [-2.513, 5.33, 7.042], [-0.065, 2.237, 7.107], [-2.511, 2.828, 7.141], [-5.075, 2.591, 7.278], [2.514, 5.042, 7.286], [-5.123, 5.087, 7.305], [-0.127, 5.188, 7.887], [-2.332, 6.336, 8.077], [-5.05, 3.84, 8.154], [-5.23, 6.353, 8.209], [-0.213, 1.344, 8.234], [-2.369, 3.476, 8.379], [-3.452, 5.11, 9.247], [-6.284, 4.868, 9.32], [-4.165, 2.505, 9.407], [-5.176, 7.563, 9.843], [-1.352, 2.541, 9.822], [-0.933, 5.944, 11.707], [0.668, 3.462, 11.952], [-5.306, 3.463, 11.936], [-0.6, 0.922, 12.86], [-2.335, 3.455, 12.822], [-3.986, 6.004, 12.677], [-0.178, 4.762, 14.654], [-4.428, 2.161, 14.639], [-6.135, 4.742, 14.666], [-1.449, 2.219, 15.639], [-3.16, 4.725, 15.612], [-4.852, 7.277, 15.59], [-1.05, 6.026, 17.452], [-5.26, 3.48, 17.454], [0.665, 3.484, 17.577]]}}], "notes_on_the_results": {"notes": ["the search could add or remove atoms at the chemical potentials given, as if from a reservoir, and the interface energy includes what that gained; had the two crystals been their only source, with pure elements left over, the same cells would give 3.54 J/m², or less if those elements reacted in turn"]}, "run_times": ["structure search with the learned potential PET-MAD (156 atoms): 1,057 s on 16 vCPUs (AMD EPYC).", "r²SCAN relaxation in our DFT code (156 atoms): 313 s on 16 vCPUs (AMD EPYC).", "r²SCAN single point in our DFT code (156 atoms): 329 s on 16 vCPUs (AMD EPYC)."]}